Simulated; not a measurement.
{"formula": "AuIr(SO4)2", "space_group": "C2/m", "property": "electric field gradients and quadrupole couplings", "method": {"name": "r²SCAN", "program": "dft", "known_error": "These runs use's own PAW data, which differ from the ground state's."}, "notes": ["The gradients are for atoms at rest. Vzz is the tensor's principal value of largest size. A coupling is the size of eQVzz/h, for the isotope's tabulated quadrupole moment Q (Stone, IAEA, INDC(NDS)-0833, 2021). A site's number counts its element's sites in the structure's order.", "Spin–orbit coupling is left out, which can move the gradients at and beside Au and Ir. In our tests it moved some heavy elements' by next to nothing, and Bi's in Bi₂Se₃ by over half.", "The remaining notes are on the crystal's structure and ground state.", "In our tests on compounds of Rh, Ir, Pd, Pt or Au with oxygen or a halogen, the gap in r²SCAN was typically 30 to 50% narrower than HSE06's, which may itself be too wide."], "structure": {"cell": {"a": 8.089, "b": 5.212, "c": 8.106, "beta": 98.7}, "sites": [["Au", "2a", 0, 0, 0], ["Ir", "2c", 0, 0, 0.5], ["S", "4i", 0.3318, 0, 0.3065], ["O", "4i", 0.2337, 0, 0.14], ["O", "4i", 0.2393, 0, 0.45], ["O", "8j", 0.0581, 0.2684, 0.6836]], "relaxed_in": "r²SCAN", "starting_structure": "a calculated one from the Alexandria database"}, "values": {"sites": {"Au": {"Vzz_1e21_V_per_m2": -20.9, "asymmetry": 0.35, "Vzz_axis": "towards a neighbouring O", "isotope": "197Au", "quadrupole_coupling_size_MHz": 276, "highest_NQR_line_MHz": 141}, "Ir": {"Vzz_1e21_V_per_m2": 6.48, "asymmetry": 0.1, "isotope": "191Ir", "quadrupole_coupling_size_MHz": 128, "highest_NQR_line_MHz": 64.0}, "S": {"Vzz_1e21_V_per_m2": 2.07, "asymmetry": 0.44, "isotope": "33S", "quadrupole_coupling_size_MHz": 3.47, "highest_NQR_line_MHz": 1.79}, "O1": {"Vzz_1e21_V_per_m2": 15.5, "asymmetry": 0.32, "isotope": "17O", "quadrupole_coupling_size_MHz": 9.59, "highest_NQR_line_MHz": 2.82}, "O2": {"Vzz_1e21_V_per_m2": 15.7, "asymmetry": 0.42, "isotope": "17O", "quadrupole_coupling_size_MHz": 9.74, "highest_NQR_line_MHz": 2.83}, "O3": {"Vzz_1e21_V_per_m2": 15.4, "asymmetry": 0.51, "isotope": "17O", "quadrupole_coupling_size_MHz": 9.53, "highest_NQR_line_MHz": 2.74}}}, "ground_state": {"method": "r²SCAN", "program": "dft", "energy_above_hull_meV_per_atom": 68, "magnetic_order": "none"}, "notes_on_the_results": {"notes": ["By Löwdin's projections in the DFT code, Au's d orbitals hold 9.67 electrons, and dxy + dx²−y² − (dxz + dyz)/2 − dz² is +0.30, with z along the axis of Vzz. These counts move charge from anions to cations, so they compare only between sites with like neighbours, and to about 0.03 electron. A positive imbalance makes Vzz more positive, but uneven p orbitals, which aren't counted, often outweigh it.", "The gradient at Au is less sure than the known error says. Those of linear gold(I) were 11 to 38% too small, and those of square-planar gold(III) up to 1.9 mm/s off, most of all where the measured one is near zero.", "The gradient at Ir is less sure than the known error says."]}, "run_times": {"this_property": ["r²SCAN single point with electric field gradients (12 atoms, 256 k-points): 31 s on 4 vCPUs (Intel Xeon).", "r²SCAN single point (12 atoms, 256 k-points): 23 s on 4 vCPUs (AMD EPYC).", "Together these used 3.6 vCPU-minutes."]}}